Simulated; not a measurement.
{"step": "Pt(CH3)3(Cp)* + H* → Pt(CH3)2(Cp)* + CH4*", "abbreviations": {"Cp": "cyclopentadienyl, C5H5"}, "face": "Pt(111)", "about": "Part of a network of reactions for the thermal atomic layer deposition of Pt on itself. The slab was cut from the crystal at rev-vdW-DF2's lattice (a = 3.954 Å), and is 6.8 Å thick, with its lowest 50% of atoms held. In rev-vdW-DF2's tests of this slab with Cl, CO and an adatom, a finer k-mesh than the energies' moved an energy of adsorption by up to 0.02 eV (1.5%), a wider cell (where the site was the same) by 0.03 eV (1.7%), and more held layers by 0.04 eV (2.7%), where the percentages are of those energies' mean size.", "method": "Plane-wave PAW DFT in our DFT code. rev-vdW-DF2 made the structures and vibrations, from starts that learned potentials proposed, and r²SCAN+rVV10, optB88-vdW and RPBE are single points on those structures. optB88-vdW is close kin to rev-vdW-DF2, so their agreement shows little, and RPBE has no dispersion, so it binds large fragments too weakly. A star marks what is adsorbed. Each fragment is alone in its cell on a clean face, where a film that grows is crowded and rough. Energies are electronic, with no zero-point energy unless they say so. The slab is Pt76, with its lowest 38 atoms held, in a cell of 1.29 nm² by 27.5 Å, with a dipole correction. Its k-mesh is 2×2 shifted for structures and 3×3 shifted for energies, which are extrapolated from a Gaussian smearing of 0.2 eV. Each energy had a search for lower electronic states. rev-vdW-DF2's also tested for a magnet, and the other methods have spin only where it found one. Wavenumbers are with the slab held still, so by the reduced mass the stretch of a bond to one of its atoms is too low, by up to about half where that atom is much the lighter. Reactants and products are each at their lowest found, and apart, from runs that aren't among those timed here. For a metal complex that any cycle doses, a whole silane, H2, O2, O3 and N2O, that is only among the forms in which it lands from the gas. Atoms count as bonded within 1.22 times the sum of their covalent radii plus 0.1 Å, and hollows of different stacking aren't told apart.", "search": "The learned potential PET-MAD began 18 scans and 40 guesses with the bonds half made, and refined the lowest, which it also tried at 24 other places. Another learned potential climbed from 32 copies of the lowest tops. DFT tried 4 of the lowest paths, and a lower one may exist. Moves between sites and conformers are taken to be faster than the step. One calculator jumped between all these structures, which is the likely cause of any warning on its trajectory's energy.", "known_errors": ["Against 15 barriers of small molecules on Ru, Rh, Ir and NiAl, derived from measurements (three are those of functionals that match molecular beams, one of them RPBE), the mean absolute error was 0.41 eV (46% of the mean size) in rev-vdW-DF2, 0.50 (55%) in r²SCAN+rVV10, 0.35 (39%) in optB88-vdW and 0.16 (18%) in RPBE. On average rev-vdW-DF2 put the 7 from the gas 0.56 eV (77%) too low, the 5 splittings on the surface 0.29 eV (31%) too low and the 3 recombinations 0.28 eV (22%) too high. In rev-vdW-DF2, 29 differences between them of over 0.2 eV (0.87 on average) were 58% off, and 86% had the right sign. So rev-vdW-DF2 missed our pass mark (0.2 eV and 25%, with differences under 50% off and 85% right in sign). RPBE met it. Trends between faces are barely tested. No measured case had a halogen, a precursor or a large ligand, or was on Mo or a silicide.", "In all 26 whole reactions that were checked against tabulated enthalpies (of metal halides, carbonyls and RuO₄), all four methods put the way from the gaseous precursor to the film too far uphill, by a mean 1.6 to 1.9 eV a molecule (47% to 57% of the mean size). Their spread doesn't show this error, and how it's shared among the steps is unknown.", "A random 162 steps were searched again on PET-MAD alone, about three times as hard and from another seed. In rev-vdW-DF2 its top was over 0.1 eV lower (about 14% of a typical barrier) in 24, and that much higher in 11. Only 10 of the lower ones were converged saddles that lead to the products, and those were at most 0.5 eV lower.", "As a test of the program alone, VASP made r²SCAN+rVV10 single points on the same structures for 1099 steps of smaller fragments without spin. Its barriers differed from our DFT code's by a mean 0.004 eV (0.6% of their mean size), and by at most 0.03."], "outcome": "The top is a saddle that was converged on DFT's forces, with a negative curvature along its mode. DFT relaxations from its two sides gave the structures before and after it. Those could stop at 0.05 eV/Å, so either may be a shelf and no true minimum.", "top_above_the_reactants_eV": {"rev-vdW-DF2": 1.29, "r²SCAN+rVV10": 1.48, "optB88-vdW": 1.26, "RPBE": 1.31, "range": "0.22 eV, 16% of their mean size (0.22 eV without RPBE)"}, "reaction_energy_eV": {"rev-vdW-DF2": -2.09, "r²SCAN+rVV10": -2.23, "optB88-vdW": -2.14, "RPBE": -1.64, "range": "0.59 eV, 29% of their mean size (0.14 eV without RPBE)", "signs": "agree"}, "rates": {"about": "By transition-state theory, at kT/h over the highest in free energy of the top and the two sides, with no tunnelling, diffusion or count of equivalent paths. Where two fragments meet, a constant is per site, and is to be multiplied by both coverages. The adsorbate's atoms vibrate harmonically on a rigid slab, with imaginary modes and those under 50 cm⁻¹ raised to that, which understates the entropy of what is loosely bound.", "°C": [200, 300, 400], "forward": {"rev-vdW-DF2_zero_point_change_to_the_top_eV": 0.04, "rev-vdW-DF2_prefactor_over_the_top_at_300_°C_per_s": "9.1e+12", "log10_rate_constant_per_s": {"rev-vdW-DF2": [-1.3, 1.2, 3.0], "r²SCAN+rVV10": [-3.3, -0.4, 1.6], "optB88-vdW": [-0.9, 1.6, 3.3], "RPBE": [-1.5, 1.1, 2.9], "range": [2.4, 2.0, 1.7], "range_without_RPBE": [2.4, 2.0, 1.7]}}, "backward": {"rev-vdW-DF2_zero_point_change_to_the_top_eV": -0.06, "rev-vdW-DF2_prefactor_over_the_top_at_300_°C_per_s": "4.2e+11", "log10_rate_constant_per_s": {"rev-vdW-DF2": [-23.7, -17.6, -13.2], "r²SCAN+rVV10": [-27.2, -20.4, -15.6], "optB88-vdW": [-23.8, -17.6, -13.3], "RPBE": [-19.1, -13.7, -10.0], "range": [8.1, 6.7, 5.6], "range_without_RPBE": [3.5, 2.8, 2.4]}}}, "in_rev-vdW-DF2": {"apart": {"Pt(CH3)3(Cp)*": "C to 1 Pt (×3)", "H*": "H to 3 Pt", "Pt(CH3)2(Cp)*": "Pt to 3 Pt; C to 1 Pt (×4)", "CH4*": "no bond to the slab"}, "along_the_path": {"before": {"eV_against_the_top_on_the_structures_mesh": -0.45, "parting_Pt1–C6_Å": 2.15, "forming_C6–H24_Å": 2.42, "bonded": "C to 1 Pt (×3)"}, "top": {"eV_against_the_top_on_the_structures_mesh": 0.0, "parting_Pt1–C6_Å": 2.24, "forming_C6–H24_Å": 1.65, "bonded": "C to 1 Pt (×3)"}, "after": {"eV_against_the_top_on_the_structures_mesh": -1.74, "parting_Pt1–C6_Å": 4.24, "forming_C6–H24_Å": 1.1, "bonded": "C to 1 Pt (×4)"}}, "at_the_top": {"bonds_to_the_slab_Å": {"C16–Pt(s)": [2.39], "C20–Pt(s)": [2.18], "C22–Pt(s)": [2.11]}, "own_bonds_Å": {"Pt1–C2": 2.08, "Pt1–C6": 2.24, "Pt1–C10": 2.13, "Pt1–C14": 2.19, "Pt1–C16": 2.33, "C14–C16": 1.46, "Pt1–C18": 2.38, "C16–C18": 1.45, "C18–C20": 1.46, "C14–C22": 1.5, "C20–C22": 1.52, "Pt1–H24": 1.6}, "bader_charge_e": 0.38, "bader_charges_e": {"Pt1": 0.42, "C2": -0.04, "C6": -0.13, "C10": -0.1, "C14": -0.09, "C16": -0.11, "C18": -0.09, "C20": -0.08, "C22": -0.03}, "work_function_eV": {"clean": 5.95, "with_it": 4.05}, "d_band_centre_of_the_bonded_atoms_when_clean_eV": -2.18, "largest_move_of_a_slab_atom_Å": 0.12, "wavenumbers_cm-1": "679i 23 33 52 67 74 91 102 112 127 151 163 173 195 201 204 266 316 376 397 478 485 515 565 599 745 757 763 810 819 823 827 839 853 861 887 897 910 935 980 998 1017 1026 1172 1189 1205 1216 1221 1264 1318 1326 1397 1406 1411 1418 1422 1428 2142 2953 2956 2962 3027 3047 3048 3049 3059 3068 3072 3075 3081 3085 3099", "structure_Å": "Pt1 0.00 0.00 4.54; C2 -0.05 1.83 5.53; H3 0.02 1.68 6.61; H4 0.78 2.45 5.17; H5 -1.02 2.27 5.25; C6 -1.93 -0.63 5.48; H7 -2.58 -0.04 4.81; H8 -2.12 -0.31 6.51; H9 -2.13 -1.70 5.36; C10 2.00 -0.04 5.29; H11 2.02 0.19 6.36; H12 2.34 -1.07 5.12; H13 2.62 0.67 4.74; C14 0.81 0.76 2.65; H15 1.36 1.70 2.67; C16 -0.63 0.69 2.41; H17 -1.35 1.49 2.59; C18 -0.95 -0.72 2.48; H19 -1.95 -1.14 2.57; C20 0.25 -1.49 2.18; H21 0.40 -2.51 2.57; C22 1.41 -0.51 2.14; H23 2.34 -0.85 2.61; H24 -0.34 -0.73 5.93; Pt(s) -0.69 0.97 0.03; Pt(s) -0.30 -1.89 0.11; Pt(s) 1.93 -0.23 0.12"}}, "notes": ["Pt(CH3)3(Cp)* is taken as it lands from the gas, with no full bond from its Pt to the slab. A form with one may be much lower, and may be the one in which it lands on another face."], "doubts": ["Some of these results are doubtful; see the notes after them."], "notes_on_the_results": {"doubts": ["Pt(CH3)2(Cp)* has a ring that lies on the slab, and holds its Pt by only one carbon, so it's well on the way to splitting."]}, "run_times": ["a search for a fragment's poses with the learned potential PET-MAD (99 atoms): 1,428 s on 16 vCPUs (Intel Xeon).", "a search for a step's saddles with the learned potential PET-MAD (100 atoms): 3,073 s on 16 vCPUs (AMD EPYC).", "rev-vdW-DF2 search for a saddle and its ends in our DFT code, with the learned potential PET-MAD choosing the steps (100 atoms): 2,979 s on 16 vCPUs (AMD EPYC).", "rev-vdW-DF2 relaxation of a slab in our DFT code (76 atoms): 85 s on 16 vCPUs (Intel Xeon).", "rev-vdW-DF2 single point on a slab in our DFT code, with a search for lower electronic states, 3 runs (76 to 100 atoms): 122 to 1,345 s each on 16 vCPUs (AMD EPYC, Intel Xeon).", "r²SCAN+rVV10 single point on a slab in our DFT code, with a search for lower electronic states, 2 runs (76 to 100 atoms): 318 to 477 s each on 16 vCPUs (AMD EPYC).", "optB88-vdW single point on a slab in our DFT code, with a search for lower electronic states, 2 runs (76 to 100 atoms): 224 to 238 s each on 16 vCPUs (Intel Xeon).", "RPBE single point on a slab in our DFT code, with a search for lower electronic states, 2 runs (76 to 100 atoms): 155 to 178 s each on 16 vCPUs (Intel Xeon).", "searches for saddles and their ends with a learned potential, and not DFT (100 atoms): 32 s on one shared H100.", "rev-vdW-DF2 force constants of an adsorbate by finite differences in our DFT code, 4 runs (100 atoms): 788 to 4,760 s each on 16 vCPUs (AMD EPYC, Intel Xeon)."]}